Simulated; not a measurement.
{"property": "adsorption energy", "adsorbate": "CO", "adsorbate_name": "carbon monoxide", "adsorbate_formula": "CO", "surface": "TiN(111), with a full layer of F in the places of the next N", "series": ["Adsorption of CO on TiN(111), changing how the surface is ended"], "definition": "The energy of the slab with one adsorbate, less those of the relaxed clean slab and the free adsorbate, so that a negative one means binding. It has no zero-point, thermal or spin–orbit term.", "method": "Plane-wave PAW DFT, with a dipole correction and Gaussian smearing of 0.2 eV, extrapolated to none. r²SCAN+rVV10 relaxed the slabs at a cutoff of 570 eV with a shifted 2×2 mesh, and their energies are single points with a shifted 3×3 mesh. rev-vdW-DF2, vdW-DF2 and RPBE each relaxed the lowest structure and its references again, with no search of its own (so a looser form may be lower in it) and with the slab scaled to its own lattice, at 510 eV (570 for vdW-DF2). The free adsorbate is in a box, at Γ with 0.01 eV of smearing. The DFT code's cutoffs are the middle of a smooth edge, and its single points have its search for lower electronic states. The slab's runs have no spin.", "slab": "The slab was cut from the bulk crystal, with 7 atomic layers, of which 4 are Ti. The lowest 3 are held at the bulk's places. A held layer of O covers its back. Its cell has 48 Ti, 36 N, 12 F and 12 O, and one adsorbate on one side, which is 1.08 per nm².", "search": "The learned potential PET-MAD with D3 and another learned potential proposed poses from 208 starts and 24 further moves. DFT took a few steps in 10 trials, and went on to relax 3. The search was for the whole molecule, and didn't look for its reactions, whose products may lie much lower. Starts were put in contact, so a barrier may lie between the gas and a structure here.", "known_errors": "This sort of face wasn't checked against measurements. On others r²SCAN+rVV10 mostly bound small adsorbates too strongly, with mean errors of 23% for atoms, radicals and CO on bare metals, 31% for other molecules there and 41% on bare conducting compounds. Against the RPA on its own structures, on Cu, Ru, Mo and TiN, r²SCAN+rVV10 bound molecules more strongly by 0.42 eV on average (44%, in 38 cases), and atoms and radicals by 0.45 eV (12%, in 17). rev-vdW-DF2 did so by 21% and 13%. In 70 random cases, two searches that were at least as thorough as this one differed by over 0.05 eV in five (by up to 1.2 eV, or about 50%), and in a sixth only one of them found a minimum with the molecule whole. So a lower structure is missed in a few per cent or more. In 25 cases, 1.3 to 2 times the area moved the energy by 0.02 eV on average (1%), and 0.19 at most. On ten metallic faces two more held layers moved CO's and O's energies by 0.06 eV on average (2%), and by 0.13 at most.", "notes": ["The full, ordered layer is an idealised ending."], "adsorption_energy_eV": {"r²SCAN+rVV10": -0.2, "rev-vdW-DF2": 0.4, "vdW-DF2": 0.72, "RPBE": 1.13}, "agreement": "The functionals disagree on the sign, which is negative only in r²SCAN+rVV10. They span 1.33 eV, or 665% of r²SCAN+rVV10's value.", "in_r²SCAN+rVV10": {"geometry": {"about": "A bond here is a distance within 0.4 Å of the sum of two covalent radii, or 0.3 Å with H.", "binding": "Its C is bonded to 3 Ti of the surface; its O is bonded to 2 Ti of the surface. Within the slab 4 Ti–F bonds opened and 2 Ti–F bonds formed.", "bonds_to_the_surface": {"adsorbate C to surface Ti (which had 3 F and 3 N among its neighbours)": {"ang": [1.87, 2.15, 2.15], "bond_index_ICOBI": [1.19, 0.41, 0.43]}, "adsorbate O to surface Ti (which had 3 F and 3 N among its neighbours)": {"ang": [2.14, 2.16], "bond_index_ICOBI": [0.38, 0.33]}}, "height_of_its_lowest_C_over_the_outermost_F_ang": 0.11, "its_most_changed_bonds_free_and_adsorbed_ang": {"C–O": [[1.126, 1.279]]}, "largest_move_in_the_slab_but_for_H_ang": {"F": 3.11}, "shortest_distance_to_its_periodic_images_ang": 9.11}, "parts_of_the_energy_eV": {"straining_the_slab": 2.87, "straining_the_adsorbate": 1.01, "joining_the_two_in_those_shapes": -4.08}, "rVV10's_term_within_the_whole_eV": -0.25, "bader_charges_e": {"net_on_the_adsorbate's_atoms": -1.35, "at_its_closest_bonds_before_and_after": {"adsorbate C": [1.21, -0.17], "adsorbate O": [-1.21, -1.19], "surface Ti (which had 3 F and 3 N among its neighbours)": [1.78, 1.81]}}, "dipole_of_the_free_adsorbate_debye": 0.18, "work_function_clean_and_covered_eV": [4.33, 5.03], "d_band_centre_of_the_clean_site_from_the_fermi_level_eV": {"Ti": 0.68}, "vibrations": {"about": "Harmonic and unscaled. The slab is fixed but for atoms bonded to the adsorbate (unless 6.5 or more times as heavy as their partner), so some modes are partly the slab's. The zero-point change is with all of it fixed. The adsorbed list has only modes with over 12% of their kinetic energy on the adsorbate. Modes against the surface are rough, and those under 100 cm⁻¹ aren't listed.", "free_per_cm": [2196], "adsorbed_per_cm": [1406, 617, 570, 546, 348, 339, 329, 314, 233, 220, 198], "change_of_zero_point_energy_on_adsorption_eV": 0.09}, "other_relaxed_structures": [{"binding": "No atom of it is within bonding distance of the surface, and it has no ordinary hydrogen bond.", "energy_from_the_same_zero_eV": -0.12}], "structure": {"about": "In Å, from the slab's nearest atom, with z along the outward normal.", "cell_ang": [[10.347, 0.0, 0.0], [-5.174, 8.961, 0.0], [0.0, 0.0, 26.0]], "adsorbate": ["C -0.67 1.26 1.21", "O -1.30 2.33 1.53"], "nearest_atoms_of_the_slab": ["Ti 0.00 0.00 0.00", "Ti -2.43 1.40 -0.03", "Ti 0.02 2.79 -0.12", "F -3.58 2.92 1.02", "F 0.76 4.07 1.19", "F -1.37 5.09 1.37", "N -1.68 2.86 -1.25", "Ti -2.48 4.38 -0.09", "F 1.85 -0.20 1.02", "N 0.92 1.34 -1.28", "F -0.80 -1.69 0.99", "N -1.66 -0.12 -1.27", "F -3.41 -0.13 1.06", "Ti 2.63 1.40 -0.12", "F 2.61 2.67 1.35", "Ti -2.53 -1.60 -0.21", "Ti -0.81 1.33 -2.50", "Ti 0.01 5.66 0.00"]}}, "as_the_other_functionals_relaxed_it": {"rev-vdW-DF2": {"lattice_longer_by_percent": 0.1, "bond_from_its_C_to_Ti_ang": 1.88}, "vdW-DF2": {"lattice_longer_by_percent": 2.5, "bond_from_its_C_to_Ti_ang": 1.9}, "RPBE": {"lattice_longer_by_percent": 1.2, "bond_from_its_C_to_Ti_ang": 1.89}}, "orbital_levels_from_the_vacuum_eV": {"about": "An empty level within 1.2 eV of the vacuum is left out.", "r²SCAN+rVV10": {"free_adsorbate": {"highest_filled": -9.43, "lowest_empty": -1.61}}}, "runs_below": "They are those on the slab with its adsorbate, and any that ran out of memory. The references' had like inputs, and are left out with their warnings. The first steps were stopped after six on purpose, which the DFT code can call a failure.", "run_times": ["relaxations with a learned potential, and not DFT (110 atoms): 8 s on one shared H100.", "search for poses with the learned potential PET-MAD-S 1.6.0 and D3 (110 atoms): 487 s on 16 vCPUs (AMD EPYC).", "r²SCAN+rVV10 first steps from several poses in the DFT code, 3 runs (110 atoms): 559 to 880 s each on 8 vCPUs (Intel Xeon).", "r²SCAN+rVV10 relaxation, 2 runs (110 atoms): 102 to 230 s each on 8 vCPUs (Intel Xeon).", "r²SCAN+rVV10 forces at displaced structures, for vibrations, in the DFT code (110 atoms): 2,351 s on 8 vCPUs (Intel Xeon).", "r²SCAN+rVV10 single point, 2 runs (110 atoms): 723 to 816 s each on 8 vCPUs (Intel Xeon).", "rev-vdW-DF2 relaxation (110 atoms): 134 s on 8 vCPUs (Intel Xeon).", "rev-vdW-DF2 single point (110 atoms): 124 s on 8 vCPUs (Intel Xeon).", "vdW-DF2 relaxation (110 atoms): 312 s on 8 vCPUs (Intel Xeon).", "vdW-DF2 single point (110 atoms): 246 s on 8 vCPUs (Intel Xeon).", "RPBE relaxation (110 atoms): 118 s on 8 vCPUs (AMD EPYC).", "RPBE single point (110 atoms): 103 s on 8 vCPUs (AMD EPYC)."]}